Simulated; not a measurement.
{"series": "Ag in place of Al at the grain boundaries of RhAl (CsCl type)", "what_changes": "the boundary", "about": "These values are gathered from the members' own records, and the series may have further members that aren't given here. A pair of members is compared in the methods that have both. The methods disagree on it if two put it in opposite orders, each by more than any stated margin, and it's otherwise too close to tell if one is within that margin. Signs are counted likewise. A percentage is null where the mean size is within the margin. Agreement between methods doesn't show that they're right.", "quantities": [{"quantity": "segregation energy, in eV: the guest's lowest form at the boundary less its lowest in the bulk, so negative where it's bound", "methods_and_checks": ["r²SCAN relaxations, from a learned potential's search, with the other methods as single points on those structures, scaled to their own lattices. They're at 0 K, with one guest in a small periodic cell. A guest is kept to its named sort of site, in the bulk too, though it may prefer another. In our tests on 6 cases in conducting compounds, twice the area moved the lowest segregation energy by 0.03 eV on average (3% of the mean size, and at most 0.05 eV), and the change in the work of separation by 0.02 eV on average (2% of the mean size, and at most 0.03 eV). Harder searches on other potentials found a form over 0.05 eV lower, in the bulk or at the boundary, in 1 of 20 random cases, and on the faces in 1 of 20. The wider cells were of NiAl, RuAl and TiN, the searches were in those, ZrN and TaN, and neither had a silicide or an antisite. Too few measurements could be compared to pass or fail our segregation energies in conducting compounds. Against the only one, a loosely measured free energy in NiAl, r²SCAN bound the guest too strongly, by 438% of the measured size."], "members": [{"member": "Σ3 (112)[1-10] symmetric tilt boundary", "r²SCAN": -0.42, "PBEsol": -0.42, "RPBE": -0.38}, {"member": "Σ5 (310)[001] symmetric tilt boundary", "r²SCAN": -0.61, "PBEsol": -0.53, "RPBE": -0.55}, {"member": "Σ3 (111)[1-10] symmetric tilt boundary", "r²SCAN": -0.48, "PBEsol": -0.44, "RPBE": -0.44}], "agreement": {"margin": 0.05, "all methods": {"on_each_member's_sign": {"agree": 3, "disagree": 0}, "on_each_pair's_order": {"agree": 2, "disagree": 0, "too_close_to_tell": 1}}, "PBEsol against r²SCAN": {"on_each_member's_sign": {"agree": 3, "disagree": 0}, "on_each_pair's_order": {"agree": 2, "disagree": 0, "too_close_to_tell": 1}, "mean_difference": 0.04, "mean_absolute_difference_as_percent_of_the_mean_size": 7.9, "mean_absolute_difference_in_changes_between_members_as_percent_of_their_mean_size": 42.1}, "RPBE against r²SCAN": {"on_each_member's_sign": {"agree": 3, "disagree": 0}, "on_each_pair's_order": {"agree": 3, "disagree": 0}, "mean_difference": 0.0467, "mean_absolute_difference_as_percent_of_the_mean_size": 9.3, "mean_absolute_difference_in_changes_between_members_as_percent_of_their_mean_size": 10.5}}}, {"quantity": "change in the ideal work of separation, in eV for each guest, when the boundary is parted into two free faces, with the guest in its lowest form on or just under either face", "methods_and_checks": ["r²SCAN relaxations, from a learned potential's search, with the other methods as single points on those structures, scaled to their own lattices. They're at 0 K, with one guest in a small periodic cell. A guest is kept to its named sort of site, in the bulk too, though it may prefer another. In our tests on 6 cases in conducting compounds, twice the area moved the lowest segregation energy by 0.03 eV on average (3% of the mean size, and at most 0.05 eV), and the change in the work of separation by 0.02 eV on average (2% of the mean size, and at most 0.03 eV). Harder searches on other potentials found a form over 0.05 eV lower, in the bulk or at the boundary, in 1 of 20 random cases, and on the faces in 1 of 20. The wider cells were of NiAl, RuAl and TiN, the searches were in those, ZrN and TaN, and neither had a silicide or an antisite. Too few measurements could be compared to pass or fail our changes to cohesion in conducting compounds. r²SCAN had the right sign for 0 of 2 guests that mechanical tests find to strengthen NiAl's boundaries, or for 2 of 2 with the guest left where the cut finds it. No other compound was checked."], "members": [{"member": "Σ3 (112)[1-10] symmetric tilt boundary", "r²SCAN": -0.3, "PBEsol": -0.14, "RPBE": -0.46}, {"member": "Σ5 (310)[001] symmetric tilt boundary", "r²SCAN": -0.3, "PBEsol": -0.21, "RPBE": -0.54}, {"member": "Σ3 (111)[1-10] symmetric tilt boundary", "note": "So its faces are metastable, and the value of a guest that disturbs them is unsure by up to about 0.3 eV. ", "r²SCAN": -0.39, "PBEsol": -0.25, "RPBE": -0.63}], "agreement": {"margin": 0.05, "all methods": {"on_each_member's_sign": {"agree": 3, "disagree": 0}, "on_each_pair's_order": {"agree": 1, "disagree": 0, "too_close_to_tell": 2}}, "PBEsol against r²SCAN": {"on_each_member's_sign": {"agree": 3, "disagree": 0}, "on_each_pair's_order": {"agree": 1, "disagree": 0, "too_close_to_tell": 2}, "mean_difference": 0.13, "mean_absolute_difference_as_percent_of_the_mean_size": 39.4, "mean_absolute_difference_in_changes_between_members_as_percent_of_their_mean_size": 77.8}, "RPBE against r²SCAN": {"on_each_member's_sign": {"agree": 3, "disagree": 0}, "on_each_pair's_order": {"agree": 2, "disagree": 0, "too_close_to_tell": 1}, "mean_difference": -0.213, "mean_absolute_difference_as_percent_of_the_mean_size": 64.6, "mean_absolute_difference_in_changes_between_members_as_percent_of_their_mean_size": 88.9}}}]}